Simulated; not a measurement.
{"formula": "SrAl2O4", "space_group": "P6_3", "property": "point defect", "of": {"defect": "Mg on Al's site", "site": ["Al", "6c", 0.0201, 0.3364, 0.7045]}, "method": {"name": "HSE06 supercell at one k-point, with the atoms held where r²SCAN left them after a search in PBEsol, and corrected for its size", "program": "VASP 6.6.1, with our DFT code for the band gap and the permittivities, and pydefect 0.10.1 for the correction", "known_error": "Only two deep acceptors' levels were checked, which were 0.06 and 0.13 eV deeper than measured; it binds localised holes less deeply than our study in r²SCAN, by up to 2 eV in the widest gaps."}, "notes": ["This Mg has no valence electron left to give once the defect's charge is −1, so at +1 the further holes are on the host's atoms. Only the nearest neighbours are listed, so longer bonds may be left out.", "The remaining notes are on the crystal's structure and ground state.", "A real form can lie above another if it is made at high pressure or temperature. DFT can also misrank two forms, as r²SCAN puts rutile above anatase, and hcp Co above bcc.", "The gap in r²SCAN is typically 20 to 30% too narrow, by our tests."], "caution": "Some of these results are doubtful; see the notes after them.", "structure": {"cell": {"a": 8.905, "c": 8.401}, "sites": [["Sr", "2a", 0, 0, 0], ["Sr", "2b", "1/3", "2/3", 0.0163], ["Sr", "2b", "1/3", "2/3", 0.478], ["Al", "6c", 0.016, 0.3391, 0.3122], ["Al", "6c", 0.0201, 0.3364, 0.7045], ["O", "6c", 0.0935, 0.5514, 0.2397], ["O", "6c", 0.0948, 0.3677, 0.5079], ["O", "6c", 0.1113, 0.231, 0.2202], ["O", "6c", 0.2081, 0.418, 0.8214]], "relaxed_in": "r²SCAN", "starting_structure": "a calculated one from the Materials Project"}, "values": {"host_band_gap_eV": 5.83, "stable_charges": [1, -1], "transition_levels": [{"charges": "+1/-1", "above_valence_band_eV": 1.25, "below_conduction_band_eV": 4.58}]}, "ground_state": {"method": "r²SCAN", "program": "our DFT code", "energy_above_hull_meV_per_atom": 7, "magnetic_order": "none"}, "notes_on_the_results": {"notes": ["Charges from +1 to −1 were calculated, in a supercell of 126 atoms whose images lie 12.2 Å apart. There, at one mean-value k-point, away from Γ, VASP relaxed 13 defect structures with PBEsol, and then, with r²SCAN, the best at each charge that the defect held. A relaxation stops, often at its first step in the second functional, once it is predicted to gain under 4 meV more in the first or 8 meV in the second, and that gain is counted. One that runs out of steps may have up to 50 meV left. The size correction (after Kumagai and Oba) uses a static permittivity of 10.0 to 10.1 by axis. Of two sites it is on the one that is lowest at a charge of −1, by 0.00 eV in PBEsol. Its other charges were started only there, and on another site its levels may differ.", "VASP then ran HSE06 on three of the defect's structures and on the perfect cell, with the atoms held. Those are the states that were stable in r²SCAN or might become so, and the hybrid hasn't tested any other charge. The valence-band top is the perfect cell's highest level, moved by r²SCAN's step from its k-point to the true top, and the gap of 5.8 eV is HSE06's by our DFT code.", "As the Fermi level rises through the gap, the defect's charge goes from +1 to −1. (+1/−1) lies 1.25 eV above the valence-band top and 4.58 eV below the conduction-band bottom. It takes more than one electron at once (negative U), and there the charge 0 lies 0.35 eV higher.", "Counting from the valence-band top, the study from r²SCAN's energies, in the same gap, has (+1/0) unsettled at 0.69 eV; (0/−1) at 1.77 eV. That study's energy at a charge of 0 isn't plain r²SCAN's, whose self-interaction tends to spread a carrier. The trapped hole's energy is taken from its orbital, as calculated in the same structure without that carrier.", "At a charge of −1, it has 4 O at 1.92 Å, where Al had 4 O at 1.76 Å. At a charge of +1, it has 4 O at 1.85 to 2.04 Å, where Al had 4 O at 1.76 Å, and lies 0.5 Å off the site, and 3 O atoms have moved 1.3 to 1.6 Å off their sites, and two O have formed a bond of 1.51 Å.", "At a charge of +1, HSE06 leaves a force of 0.9 eV/Å, net of any in the perfect cell, on an atom, so that state might gain up to some tenths of an eV by relaxing. With self-interaction taken out, the study in r²SCAN traps a hole 1.77 eV from the valence-band top, at a charge of 0. Methods can differ by half an eV or more on such a carrier, even on one structure.", "HSE06 often makes so wide a gap too narrow, by a few tenths of an eV or, in the widest, by over 2 eV, so levels may lie further from one edge or both than is given, and one just inside the true gap may be missed.", "The remaining notes are on the crystal's structure and ground state.", "The crystal lies 7 meV per atom above another structure of this formula, a measured one (COD 2002284) in space group P2_1."]}, "run_times": {"this_property": ["Our DFT code, r²SCAN single point (42 atoms, 3×3×3 k-mesh): 24 s on 4 vCPUs (AMD EPYC).", "Our DFT code, HSE06 single point (42 atoms, 3×3×3 k-mesh): 2.6 min on 16 vCPUs (AMD EPYC).", "Our DFT code, r²SCAN single point with band energies (42 atoms, 4×4×4 k-mesh, bands at 4 k-points): 15 s on 16 vCPUs (AMD EPYC).", "Our DFT code, r²SCAN DFPT Γ-point phonons, permittivity and Born charges with their ground state (42 atoms, 3×3×3 k-mesh, further k-points of its own for the field's response): 3.4 min on 16 vCPUs (AMD EPYC).", "pydefect, finite-size charge corrections, 23 runs: 2 to 7 s each on 4 vCPUs (AMD EPYC), summing to 73 s.", "Its runs, timed or not, include those on the perfect crystal, and the semilocal search for the defect's structures."]}}